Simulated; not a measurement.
{"formula": "Pr2Pt2In", "space_group": "P4/mbm", "property": "orbital make-up of the electronic states", "method": {"name": "r²SCAN, with Löwdin's projections of the states", "program": "our DFT code", "known_error": "In our tests on 61 crystals, our DFT code and VASP agreed within 0.05 eV on a centre and 1 point on a share nine times in ten, but another choice of orbitals often changes a share by 10 to 60% of itself, and typically moves a centre by 0.1 eV, or by 0.3 for an early metal's d and 0.7 for a metal's p."}, "notes": ["Our DFT code projects the states on free atoms' orbitals, made orthogonal by Löwdin's method, and our own script averages over energy, so counts and shares are approximate.", "A shell's centre is the mean energy of the middle 80% of its filled states, over all its element's atoms, and its marks are the means around their 10% and 90% points. Its count includes its share of the bonds, so a formally empty shell has one too.", "Energies are from the Fermi level, and states are counted down to −12 eV, or −17 for Pr 5d, In 5s and In 5p. A shell may have gaps between its marks, so its centre is a mean and needn't be a level. Weight in a distant band can pull a mark far out, and the centre too.", "Densities of states are of both spins, and are converged to about 5%, except beside narrow peaks and in dips. Those at the Fermi level are averaged over about 0.1 eV, so beside a steep edge they take in its tail.", "The rest of the states lies in shells that aren't named, such as most elements' outer s, or in no orbital, as between the atoms. Most metals' empty p shells aren't projected on, so their neighbours' counts and shares take in part of that weight.", "The d shell of Pr is wide enough to take in part of the neighbours' states, so its weight in the filled states and at the Fermi level can be too high.", "These states are calculated without spin–orbit coupling, which would split In 5p and Pt 5d.", "The remaining notes are on the crystal's structure and ground state.", "Pr is calculated as trivalent, with its 4f electrons held in the core, so their moment and levels are left out. Its PAW file is pslibrary's, regenerated with an added f projector that was set by agreement with VASP.", "The ground state's values with spin–orbit coupling are our DFT code's without it, plus the changes that VASP finds in r²SCAN, since our DFT code can't add it with our PAW files that hold 4f electrons in the core."], "values": {"filled_shells": {"Pr 5d": {"electrons_per_atom": 2.1, "centre_eV": -2.75, "lower_mark_eV": -5.2, "upper_mark_eV": -0.3}, "Pt 5d": {"electrons_per_atom": 9.0, "centre_eV": -3.2, "lower_mark_eV": -4.3, "upper_mark_eV": -2.0}, "In 5s": {"electrons_per_atom": 1.3, "centre_eV": -5.54, "lower_mark_eV": -6.8, "upper_mark_eV": -1.7}, "In 5p": {"electrons_per_atom": 2.1, "centre_eV": -2.22, "lower_mark_eV": -4.6, "upper_mark_eV": -0.3}}, "states_at_the_fermi_level_per_eV_per_atom": 0.61, "mean_states_per_eV_per_atom_in_ranges_from_the_fermi_level": {"−1.5 to 0 eV": 0.43, "−0.3 to 0 eV": 0.61, "0 to 0.3 eV": 0.56, "0 to 1.5 eV": 0.57}, "shares_at_the_fermi_level_percent": {"Pr 5d": 47, "In 5p": 23, "Pt 5d": 13, "In 5s": 2, "the rest": 15}, "states_at_the_fermi_level_per_eV_per_atom_of_its_element": {"Pr 5d": 0.72, "Pt 5d": 0.2, "In 5s": 0.053, "In 5p": 0.71}}, "structure": {"cell": {"a": 7.877, "c": 3.905}, "sites": [["Pr", "4g", 0.1735, 0.6735, 0], ["Pt", "4h", 0.3718, 0.8718, 0.5], ["In", "2b", 0, 0, 0.5]], "relaxed_in": "r²SCAN", "starting_structure": "a calculated one from the Open Quantum Materials Database"}, "ground_state": {"method": "r²SCAN", "program": "our DFT code", "energy_above_hull_meV_per_atom": 33, "magnetic_order_without_4f_moments": "none"}, "notes_on_the_results": {"notes": ["Within 1.5 eV of the Fermi level the density of states, per eV and atom and averaged over about 0.1 eV, is highest (0.71) at +0.65 eV. Within 1.5 eV of the Fermi level it is lowest (0.24) at −1.15 eV."]}, "run_times": {"this_property": ["Our DFT code, r²SCAN single point with density of states (10 atoms, 225 k-points, 1,377-point k-mesh for the density of states): 25 s on 16 vCPUs (AMD EPYC)."]}}